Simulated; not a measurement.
{"material": "amorphous SiO₂/largely crystalline HfO₂ with an oxide layer of Ga, at 3.6×10¹⁴ cations/cm²", "family": "thinner and thicker dipole layers between amorphous silica and largely crystalline hafnia", "design": {"dopant": "Ga", "codopant": null, "share": 50, "cations": 4}, "added_cations_1e14_per_cm2": {"Ga": 3.63}, "method": "Learned potentials made this structure. NEP89 quenched the two films, and PET-MAD relaxed them, and then, with every mass set to 25 u, melted the middle of the stack at 5000 K, held it at 3200 K for 4.5 ps, cooled it to 1400 K in 9 ps and then to 100 K, and relaxed it. r²SCAN at 500 eV (PAW, Γ point, dipole correction) then relaxed it for up to 12 steps, towards 0.12 eV/Å. Atoms tagged 0 stayed where the potentials put them, and those tagged 2 moved as one body. The undoped stacks' and crystalline oxides' values were calculated beforehand in the DFT code, with the same PAW files. A threshold shift is the vacuum step of a blank, which is the same stack with a layer of HfO₂, less this stack's. The blank's layer has as many cations as this one. What HSE06 adds to the blank is taken from a blank with eight. No cell was tested for whether bonds still join the silica to the hafnia.", "check_against_measurements": "At this dose the method failed its check. With La, Al and Y, mean shifts from the blank were 0.165 V off, where predicting no shift gives 0.166, though the three came out in the measured order. From the stack with no layer, which wasn't the check's zero, they were 0.05 V off. The measured values were interpolated or scaled from other doses, and the other elements and quantities are unchecked at this one. No measured shift was compared for Ga.", "limits": "There is no silicon channel, gate metal or fixed charge, and the layer was put at the interface by hand. The potentials have no explicit long-range electrostatics. PET-MAD's energies favour large dipoles more than r²SCAN's do, so it probably exaggerates differences between layers. The slab's free faces can set its gap. The melt's height is fixed by an assumed volume for each oxide, which the added thickness mostly repeats.", "note": "This is one small glass. Its step scatters from glass to glass by 0.6 to 1.2 V, depending on the layer, so only the mean of many is a prediction. A state's shares are as the DFT code divides it among the atoms, and another division would give other shares.", "zero_of_the_shifts": "The blank only adds HfO₂ to HfO₂, which should shift nothing, yet its vacuum step lies 0.21 ± 0.05 V from that of the stack with no layer, for an unknown cause. So the zero of these shifts is unsure by about that much, and those from the blank were mostly more negative than the measured ones.", "threshold_shift_of_all_cells_V": {"mean": 0.1, "standard_error": 0.074, "cells": 126, "mean_from_the_stack_with_no_layer": 0.311}, "r2SCAN": {"vacuum_step_hafnia_less_silica_eV": -1.472, "slab_gap_eV": 3.518, "highest_filled_state_shares": {"Si": 0.0, "O": 0.95, "Hf": 0.05, "Ga": 0.0}, "lowest_empty_state_shares": {"Si": 0.01, "O": 0.48, "Hf": 0.25, "Ga": 0.26}, "threshold_shift_V": 0.291, "largest_force_left_eV_per_angstrom": 0.08, "dopants": {"Ga": {"effective_coordination_number": 4.42, "oxygen_bond_angstrom": 1.895, "share_of_its_oxygens_on_Si": 0.27, "share_of_its_oxygens_on_Hf": 0.8}}, "Si_O_Si_bridges": 44, "oxygens_on_one_Si": 8, "O_O_bonds": 0}, "structure_from_the_learned_potentials": {"cell_angstrom": [10.5, 10.5, 27.0], "elements": "Si O O O O O O O O O Si Si O Si O O O O O Si O O Si Si Si O O Si O O O O O Si Si Si Si O O O Si O Si O O Si O Si O O O O O O O Si Si O O Si O Si Si O O Si O O O O O Si Hf Hf O Hf Hf O O O Hf O Hf O O O O O O O O O O O Hf Hf O O O O O O O O O O O Hf O O O Hf O Hf Hf O Hf O O Hf O Hf Hf O O Hf O O Hf O O Hf Hf O Hf O O O Hf O Hf O O Hf Ga O O O O O Ga O Ga Ga", "tags": "0100100000001111101000011001101000111101010101101010101100100110000111101112121222122222222111221122211212211212121112121222111221112121111212211111111111", "positions_angstrom": [[1.001, 0.464, 6.206], [0.766, 9.119, 9.966], [0.733, 9.462, 5.579], [10.414, 1.648, 5.864], [2.48, 9.776, 11.923], [9.079, 9.995, 8.543], [3.467, 5.588, 7.418], [7.79, 6.24, 5.218], [2.524, 7.428, 5.592], [0.857, 7.606, 7.53], [3.625, 1.691, 6.669], [9.263, 5.832, 5.8], [0.593, 1.645, 13.305], [3.604, 0.387, 11.627], [1.368, 3.632, 15.613], [6.794, 3.158, 12.69], [8.091, 6.706, 11.173], [1.061, 4.887, 7.767], [10.375, 9.819, 12.339], [0.24, 6.236, 8.16], [2.949, 3.075, 7.156], [9.174, 3.035, 7.897], [0.988, 7.881, 5.928], [8.942, 5.516, 10.494], [3.232, 4.439, 13.065], [4.939, 6.402, 5.269], [7.831, 2.153, 5.84], [10.268, 0.945, 12.087], [10.313, 6.099, 9.768], [4.55, 7.909, 7.35], [4.917, 2.35, 9.731], [6.599, 3.22, 7.897], [0.977, 0.293, 7.811], [2.572, 4.368, 8.03], [8.086, 2.926, 11.724], [0.081, 10.396, 9.163], [0.899, 6.368, 13.261], [7.457, 9.094, 10.406], [10.41, 6.859, 5.208], [6.89, 6.311, 14.408], [3.802, 6.824, 6.385], [7.724, 2.487, 10.195], [9.294, 2.764, 6.274], [7.979, 4.907, 9.357], [5.089, 1.95, 6.002], [6.816, 7.677, 10.877], [2.756, 3.967, 9.562], [7.906, 3.385, 8.874], [4.061, 4.132, 11.678], [3.947, 0.714, 7.903], [2.906, 1.808, 11.213], [9.305, 6.053, 7.424], [0.035, 1.021, 10.406], [6.349, 5.993, 7.38], [1.71, 4.992, 12.804], [3.684, 3.061, 10.518], [7.565, 9.588, 8.873], [6.233, 4.165, 5.443], [1.207, 7.514, 12.148], [6.339, 5.727, 5.773], [6.504, 0.295, 8.648], [5.024, 0.806, 9.128], [1.077, 9.017, 11.574], [2.498, 0.951, 5.758], [7.126, 8.416, 7.854], [6.422, 2.822, 6.31], [9.533, 4.225, 5.548], [9.066, 4.257, 11.566], [5.814, 7.152, 9.691], [4.042, 5.631, 13.833], [4.516, 10.385, 10.371], [5.906, 7.376, 8.085], [2.359, 10.455, 17.268], [5.466, 2.534, 14.017], [3.994, 9.732, 18.245], [9.137, 7.059, 21.364], [5.092, 7.995, 17.713], [2.133, 8.314, 19.779], [4.941, 6.441, 16.233], [2.136, 0.339, 19.974], [3.886, 9.726, 20.263], [5.636, 8.314, 19.781], [6.661, 5.454, 16.349], [0.389, 5.91, 21.787], [3.886, 3.103, 21.734], [9.136, 5.587, 19.977], [0.386, 8.349, 21.736], [5.634, 3.063, 19.778], [7.382, 3.102, 21.733], [7.385, 8.352, 21.739], [3.887, 0.663, 21.788], [4.067, 4.141, 18.144], [7.67, 9.511, 18.07], [5.989, 0.95, 15.065], [3.886, 4.474, 20.263], [0.386, 9.724, 20.265], [2.951, 8.275, 16.543], [0.031, 6.778, 17.702], [0.387, 3.101, 21.732], [7.385, 0.662, 21.792], [2.136, 3.064, 19.778], [6.955, 6.937, 17.766], [8.736, 5.978, 16.149], [3.887, 5.912, 21.79], [3.713, 1.759, 17.375], [9.135, 8.314, 19.781], [5.638, 0.338, 19.973], [0.194, 1.921, 15.297], [1.114, 1.576, 17.112], [5.635, 5.588, 19.974], [2.705, 0.139, 15.328], [7.386, 9.724, 20.267], [5.717, 9.239, 16.087], [2.138, 7.059, 21.361], [5.436, 2.705, 17.692], [1.379, 6.629, 14.795], [7.475, 10.461, 16.272], [9.135, 0.338, 19.978], [5.98, 7.891, 12.207], [5.637, 1.809, 21.361], [7.241, 4.226, 18.04], [9.136, 1.81, 21.363], [5.635, 7.059, 21.363], [7.384, 5.913, 21.787], [3.82, 6.879, 18.627], [2.272, 3.367, 17.498], [7.264, 1.626, 17.557], [0.387, 0.662, 21.788], [2.137, 1.811, 21.361], [4.05, 8.089, 14.16], [8.53, 8.548, 15.721], [1.982, 7.347, 18.01], [7.384, 4.475, 20.263], [0.456, 4.195, 18.148], [0.387, 4.475, 20.262], [9.422, 3.346, 16.214], [2.236, 5.584, 16.871], [9.14, 0.732, 15.556], [8.759, 7.792, 17.634], [2.139, 5.589, 19.971], [0.186, 5.164, 16.357], [3.882, 8.353, 21.733], [9.135, 3.064, 19.779], [4.399, 9.945, 14.71], [8.583, 7.067, 14.572], [4.539, 0.626, 12.961], [9.788, 6.266, 13.478], [3.572, 3.121, 13.943], [8.799, 1.603, 12.316], [5.827, 3.597, 15.795], [3.197, 6.69, 15.41], [0.816, 9.363, 18.034], [5.362, 6.939, 13.576], [8.609, 2.926, 17.813]]}, "structure_after_r2SCAN": {"cell_angstrom": [10.5, 10.5, 27.0], "elements": "Si O O O O O O O O O Si Si O Si O O O O O Si O O Si Si Si O O Si O O O O O Si Si Si Si O O O Si O Si O O Si O Si O O O O O O O Si Si O O Si O Si Si O O Si O O O O O Si Hf Hf O Hf Hf O O O Hf O Hf O O O O O O O O O O O Hf Hf O O O O O O O O O O O Hf O O O Hf O Hf Hf O Hf O O Hf O Hf Hf O O Hf O O Hf O O Hf Hf O Hf O O O Hf O Hf O O Hf Ga O O O O O Ga O Ga Ga", "tags": "0100100000001111101000011001101000111101010101101010101100100110000111101112121222122222222111221122211212211212121112121222111221112121111212211111111111", "positions_angstrom": [[1.001, 0.464, 6.206], [0.811, 9.094, 9.917], [0.733, 9.462, 5.579], [10.414, 1.648, 5.864], [2.53, 9.794, 11.891], [9.079, 9.995, 8.543], [3.467, 5.588, 7.418], [7.79, 6.24, 5.218], [2.524, 7.428, 5.592], [0.857, 7.606, 7.53], [3.625, 1.691, 6.669], [9.263, 5.832, 5.8], [0.764, 1.594, 13.178], [3.652, 0.394, 11.579], [1.594, 3.575, 15.451], [6.908, 3.146, 12.641], [8.113, 6.689, 11.166], [1.061, 4.887, 7.767], [10.442, 9.766, 12.287], [0.24, 6.236, 8.16], [2.949, 3.075, 7.156], [9.174, 3.035, 7.897], [0.988, 7.881, 5.928], [8.973, 5.501, 10.494], [3.385, 4.377, 12.984], [4.939, 6.402, 5.269], [7.831, 2.153, 5.84], [10.36, 0.896, 12.032], [10.327, 6.108, 9.764], [4.55, 7.909, 7.35], [4.962, 2.34, 9.682], [6.599, 3.22, 7.897], [0.977, 0.293, 7.811], [2.572, 4.368, 8.03], [8.193, 2.887, 11.684], [0.093, 10.366, 9.141], [1.074, 6.32, 13.12], [7.493, 9.096, 10.402], [10.41, 6.859, 5.208], [7.117, 6.219, 14.244], [3.802, 6.824, 6.385], [7.784, 2.446, 10.172], [9.294, 2.764, 6.274], [7.98, 4.9, 9.373], [5.089, 1.95, 6.002], [6.858, 7.68, 10.866], [2.784, 3.979, 9.559], [7.906, 3.385, 8.874], [4.223, 4.101, 11.603], [3.947, 0.714, 7.903], [2.958, 1.814, 11.168], [9.305, 6.053, 7.424], [0.086, 0.994, 10.364], [6.349, 5.993, 7.38], [1.882, 4.946, 12.676], [3.743, 3.056, 10.467], [7.565, 9.588, 8.873], [6.233, 4.165, 5.443], [1.399, 7.49, 12.044], [6.339, 5.727, 5.773], [6.504, 0.295, 8.648], [5.034, 0.798, 9.105], [1.161, 8.994, 11.516], [2.498, 0.951, 5.758], [7.126, 8.416, 7.854], [6.422, 2.822, 6.31], [9.533, 4.225, 5.548], [9.157, 4.221, 11.523], [5.832, 7.161, 9.698], [4.211, 5.545, 13.761], [4.532, 10.356, 10.324], [5.906, 7.376, 8.085], [2.624, 10.386, 17.133], [5.604, 2.474, 13.933], [4.298, 9.676, 18.055], [9.436, 7.005, 21.177], [5.388, 7.932, 17.532], [2.432, 8.259, 19.593], [5.201, 6.396, 16.044], [2.435, 0.284, 19.787], [4.185, 9.671, 20.076], [5.934, 8.259, 19.595], [6.915, 5.391, 16.191], [0.688, 5.855, 21.6], [4.184, 3.048, 21.548], [9.435, 5.532, 19.791], [0.685, 8.295, 21.549], [5.933, 3.009, 19.591], [7.681, 3.047, 21.547], [7.684, 8.298, 21.552], [4.186, 0.608, 21.601], [4.35, 4.078, 17.962], [7.924, 9.446, 17.881], [6.186, 0.882, 14.938], [4.185, 4.42, 20.076], [0.685, 9.67, 20.079], [3.15, 8.212, 16.404], [0.291, 6.708, 17.532], [0.685, 3.047, 21.546], [7.684, 0.608, 21.606], [2.435, 3.01, 19.591], [7.242, 6.867, 17.595], [8.989, 5.912, 15.949], [4.186, 5.857, 21.604], [3.971, 1.688, 17.224], [9.434, 8.259, 19.595], [5.937, 0.284, 19.787], [0.433, 1.854, 15.175], [1.381, 1.515, 16.967], [5.934, 5.534, 19.788], [2.97, 0.074, 15.196], [7.684, 9.67, 20.081], [5.986, 9.109, 15.85], [2.436, 7.004, 21.175], [5.689, 2.624, 17.529], [1.527, 6.553, 14.67], [7.708, 10.39, 16.088], [9.434, 0.283, 19.792], [6.082, 7.928, 12.226], [5.935, 1.755, 21.175], [7.527, 4.163, 17.866], [9.435, 1.756, 21.176], [5.934, 7.005, 21.177], [7.683, 5.858, 21.601], [4.117, 6.824, 18.452], [2.538, 3.311, 17.322], [7.517, 1.552, 17.385], [0.685, 0.608, 21.602], [2.436, 1.757, 21.174], [4.161, 8.002, 14.033], [8.778, 8.49, 15.531], [2.25, 7.251, 17.865], [7.683, 4.421, 20.076], [0.736, 4.138, 17.977], [0.686, 4.421, 20.076], [9.662, 3.287, 16.051], [2.506, 5.506, 16.696], [9.384, 0.663, 15.414], [9.038, 7.74, 17.447], [2.438, 5.535, 19.784], [0.427, 5.104, 16.186], [4.181, 8.298, 21.546], [9.434, 3.009, 19.592], [4.623, 9.848, 14.53], [8.794, 7.01, 14.386], [4.663, 0.612, 12.855], [9.965, 6.221, 13.259], [3.705, 3.052, 13.853], [8.907, 1.576, 12.297], [6.049, 3.542, 15.656], [3.386, 6.629, 15.274], [1.064, 9.309, 17.893], [5.534, 6.862, 13.548], [8.865, 2.839, 17.644]]}, "run_times": ["melt and quench of 2 cells with the learned potential PET-MAD, 64 runs (154 atoms): 1,950 to 4,652 s each on 4 vCPUs (AMD EPYC, Intel Xeon).", "r²SCAN relaxation, 128 runs (154 atoms): 86 to 663 s each on 16 vCPUs (AMD EPYC, Intel Xeon).", "HSE06 single point, 4 runs (154 atoms): 330 to 685 s each on 16 vCPUs (AMD EPYC, Intel Xeon)."]}